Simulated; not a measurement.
{"formula": "CaSn2P2", "space_group": "P6_3/mmc", "property": "effective masses", "method": {"name": "r²SCAN+rVV10 without spin–orbit coupling or phonons, as the bare bands' conductivity masses, averaged over each edge's carriers at 300 K", "program": "The DFT code and BoltzTraP2 26.3.1", "known_error": "In our tests against HSE06 with spin–orbit coupling, r²SCAN's mean masses were 8% off for the electrons of 12 semiconductors and 13% off for the holes of nine, which were mostly too light."}, "notes": ["A carrier's mass is the harmonic mean over directions.", "The distance to the next band is the least at one k-point, among the states within 0.1 eV of the edge.", "Coordinates of k are in the reciprocal axes of the conventional cell."], "caution": "The crystal's structure or ground state is in some doubt; see the notes after the results.", "values": {"electron_mass_mₑ": 0.32, "electron_masses_by_direction_mₑ": {"in the ab plane": 0.28, "along c": 0.46}, "electron_density_of_states_mass_mₑ": 1.1, "effective_density_of_conduction_states_at_300_K_per_cm3": 3e+19, "conduction_bottom_at": "near k = (0.38, 0, 0)", "distance_to_the_next_conduction_band_eV": 0.14, "hole_mass_mₑ": 0.32, "hole_masses_by_direction_mₑ": {"in the ab plane": 0.77, "along c": 0.15}, "hole_density_of_states_mass_mₑ": 0.43, "effective_density_of_valence_states_at_300_K_per_cm3": 7e+18, "valence_top_at": "Γ", "distance_to_the_next_valence_band_eV": 0.86}, "structure": {"cell": {"a": 3.918, "c": 21.569}, "sites": [["Ca", "2a", 0, 0, 0], ["Sn", "4f", "1/3", "2/3", 0.1502], ["P", "4f", "1/3", "2/3", 0.5846]], "relaxed_in": "r²SCAN+rVV10", "starting_structure": "a calculated one, made by putting other elements into a structure from the Materials Project or the Crystallography Open Database and relaxing it with the learned potential PET-OMat"}, "ground_state": {"method": "r²SCAN+rVV10", "program": "dft", "energy_above_hull_meV_per_atom": 58, "magnetic_order": "none"}, "notes_on_the_results": {"notes": ["The remaining notes are on the crystal's structure and ground state.", "The crystal lies 58 meV per atom above another structure of this formula, one from Alexandria in space group R-3m.", "At its size, the gap in r²SCAN+rVV10 is typically 20 to 40% too narrow, by our tests, and can be under half the real one."]}, "run_times": {"this_property": ["r²SCAN+rVV10 single point with band energies, 2 runs (10 atoms, 128 k-points): 11 s (bands at 1 k-point) and 14 s (bands at 32 k-points) on 4 vCPUs (AMD EPYC).", "r²SCAN+rVV10 single point with band energies, 5 runs (10 atoms, 128 k-points): from 11 s (bands at 245 k-points) to 17 s (bands at 151 k-points) on 16 vCPUs (AMD EPYC), summing to 69 s.", "BoltzTraP2, band interpolation and Boltzmann transport (10 atoms, 6 bands, 632 irreducible k-points): 20 s on 4 vCPUs (Intel Xeon).", "Together these used 21 vCPU-minutes."]}}